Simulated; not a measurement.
{"material": "amorphous SiO₂/largely crystalline HfO₂ with an oxide layer of 50% Pr and 50% Ti, at 3.6×10¹⁴ cations/cm²", "family": "thinner and thicker dipole layers between amorphous silica and largely crystalline hafnia", "design": {"dopant": "Pr", "codopant": "Ti", "share": 50, "cations": 4}, "added_cations_1e14_per_cm2": {"Pr": 1.81, "Ti": 1.81}, "method": "Learned potentials made this structure. NEP89 quenched the two films, and PET-MAD relaxed them, and then, with every mass set to 25 u, melted the middle of the stack at 5000 K, held it at 3200 K for 4.5 ps, cooled it to 1400 K in 9 ps and then to 100 K, and relaxed it. r²SCAN in our DFT code at 500 eV (PAW, Γ point, dipole correction) then relaxed it for up to 12 steps, towards 0.12 eV/Å. Atoms tagged 0 stayed where the potentials put them, and those tagged 2 moved as one body. The undoped stacks' and crystalline oxides' values were calculated beforehand in our DFT code, with the same PAW files. A threshold shift is the vacuum step of a blank, which is the same stack with a layer of HfO₂, less this stack's. The learned potential is poor for open 4f shells, so it melted La in place of Pr, and only the DFT relaxation tells the two apart. There Pr is trivalent, with its 4f electrons held in the core, so their levels are left out of the gap. The blank's layer has as many cations as this one. What HSE06 adds to the blank is taken from a blank with eight. No cell was tested for whether bonds still join the silica to the hafnia.", "check_against_measurements": "At this dose the method failed its check. With La, Al and Y, mean shifts from the blank were 0.165 V off, where predicting no shift gives 0.166, though the three came out in the measured order. From the stack with no layer, which wasn't the check's zero, they were 0.05 V off. The measured values were interpolated or scaled from other doses, and the other elements and quantities are unchecked at this one. No measured shift was compared for Pr. Measured with Ti alone, in other stacks: about +0.25 V for 1 nm of its oxide (Maeng et al., Applied Physics Letters 96, 082905, 2010).", "limits": "There is no silicon channel, gate metal or fixed charge, and the layer was put at the interface by hand. The potentials have no explicit long-range electrostatics. PET-MAD's energies favour large dipoles more than r²SCAN's do, so it probably exaggerates differences between layers. The slab's free faces can set its gap. The melt's height is fixed by an assumed volume for each oxide, which the added thickness mostly repeats.", "note": "This is one small glass. Its step scatters from glass to glass by 0.6 to 1.2 V, depending on the layer, so only the mean of many is a prediction. A state's shares are as our DFT code divides it among the atoms, and another division would give other shares.", "caution": "Some of these results are doubtful; see the notes after them.", "zero_of_the_shifts": "The blank only adds HfO₂ to HfO₂, which should shift nothing, yet its vacuum step lies 0.21 ± 0.05 V from that of the stack with no layer, for an unknown cause. So the zero of these shifts is unsure by about that much, and those from the blank were mostly more negative than the measured ones.", "threshold_shift_of_all_cells_V": {"mean": -0.266, "standard_error": 0.067, "cells": 128, "mean_from_the_stack_with_no_layer": -0.053}, "r2SCAN": {"vacuum_step_hafnia_less_silica_eV": -1.012, "slab_gap_eV": 3.188, "highest_filled_state_shares": {"O": 0.96, "Si": 0.0, "Hf": 0.04, "Ti": 0.0, "Pr": 0.0}, "lowest_empty_state_shares": {"O": 0.24, "Si": 0.01, "Hf": 0.06, "Ti": 0.68, "Pr": 0.0}, "threshold_shift_V": -0.979, "largest_force_left_eV_per_angstrom": 0.09, "dopants": {"Pr": {"effective_coordination_number": 4.69, "oxygen_bond_angstrom": 2.397, "share_of_its_oxygens_on_Si": 0.67, "share_of_its_oxygens_on_Hf": 0.44}, "Ti": {"effective_coordination_number": 4.41, "oxygen_bond_angstrom": 1.879, "share_of_its_oxygens_on_Si": 0.1, "share_of_its_oxygens_on_Hf": 1.0}}, "Si_O_Si_bridges": 44, "oxygens_on_one_Si": 8, "O_O_bonds": 0}, "structure_from_the_learned_potentials": {"cell_angstrom": [10.5, 10.5, 28.0], "elements": "O O O Si O O O Si Si Si O O O O Si O O O O O O O O O O Si Si O O O Si Si O Si O O Si O O O Si Si Si O Si O O Si O O O O O O O O Si O Si O O Si Si O Si O Si Si O Si O O O Hf O O Hf O O Hf O O O Hf O O Hf Hf Hf O O Hf Hf O O O Hf Hf O O O O O O O Hf O Hf Hf Hf O O O O O O O Hf O O Hf O O Hf O Hf O O O Hf Hf O Hf O O O O O O O O Hf Hf O Ti Pr Ti O O Pr O O O O O", "tags": "10011101101011011000001010011010111000100000101001110010001011000011011122122111111212222111221121222212211112121222111122112111111121211222212111111111111", "positions_angstrom": [[8.612, 9.044, 12.265], [8.244, 7.063, 5.188], [1.873, 1.411, 7.007], [2.934, 4.014, 11.973], [2.071, 5.411, 12.318], [2.566, 6.364, 10.105], [1.326, 9.439, 7.276], [7.887, 5.882, 11.217], [9.655, 2.67, 9.602], [7.905, 9.722, 8.483], [6.602, 2.115, 12.532], [9.821, 8.393, 6.466], [9.229, 6.051, 12.115], [2.145, 2.684, 12.438], [4.308, 3.884, 6.396], [1.016, 0.254, 11.92], [5.759, 3.112, 10.123], [9.495, 9.501, 8.813], [7.973, 9.884, 5.272], [5.726, 4.216, 5.673], [7.394, 2.097, 5.54], [3.8, 10.243, 7.501], [6.179, 0.326, 14.424], [7.485, 3.846, 7.589], [7.613, 5.803, 9.58], [7.238, 3.66, 5.976], [0.405, 1.994, 6.756], [0.358, 2.35, 10.599], [7.396, 4.394, 11.78], [1.698, 5.361, 7.743], [4.526, 8.831, 12.638], [2.68, 9.256, 8.124], [3.28, 3.914, 10.403], [2.062, 9.682, 11.318], [8.225, 2.236, 10.332], [7.784, 0.582, 7.602], [1.443, 4.853, 6.212], [3.001, 4.612, 5.702], [4.28, 4.201, 12.81], [8.394, 4.509, 5.198], [8.338, 4.94, 8.447], [3.43, 1.327, 7.396], [1.965, 6.646, 8.682], [0.536, 7.417, 8.739], [7.275, 8.799, 11.421], [4.382, 4.26, 8.0], [9.501, 4.247, 9.353], [0.031, 8.687, 7.868], [7.431, 8.528, 7.444], [2.328, 9.642, 9.715], [4.819, 7.757, 16.708], [3.999, 7.363, 12.104], [0.649, 3.451, 6.119], [0.347, 5.81, 5.409], [7.203, 9.512, 9.919], [4.195, 2.248, 6.309], [9.213, 5.822, 5.724], [9.158, 5.789, 7.351], [6.978, 2.924, 11.168], [9.852, 1.128, 5.876], [3.435, 9.912, 12.121], [0.754, 1.886, 12.097], [8.248, 0.815, 6.048], [3.086, 7.684, 8.063], [8.273, 8.459, 6.029], [10.147, 2.132, 8.152], [2.558, 6.803, 11.632], [4.348, 3.333, 9.354], [3.798, 1.894, 8.868], [6.327, 1.892, 14.133], [1.533, 8.123, 11.793], [6.963, 7.187, 11.462], [9.283, 1.011, 20.537], [5.36, 9.847, 21.237], [5.1, 9.702, 18.997], [4.086, 2.705, 22.435], [5.559, 6.168, 20.925], [10.206, 9.779, 18.476], [9.717, 7.8, 20.095], [3.281, 4.666, 18.506], [2.221, 6.33, 19.242], [2.351, 9.674, 18.789], [2.166, 7.52, 17.054], [2.979, 7.73, 22.181], [9.819, 5.773, 18.351], [1.191, 4.381, 20.742], [5.453, 2.635, 20.895], [7.913, 0.968, 22.073], [0.522, 6.377, 20.725], [7.75, 6.98, 16.859], [1.543, 8.767, 14.885], [5.542, 9.66, 15.901], [2.739, 4.384, 22.044], [3.54, 9.685, 22.63], [9.066, 3.846, 20.275], [4.58, 4.356, 16.853], [0.121, 2.579, 21.002], [3.759, 0.729, 18.332], [6.158, 8.116, 21.726], [7.008, 5.955, 22.422], [3.945, 4.288, 20.399], [6.474, 4.353, 20.518], [1.845, 4.574, 17.052], [8.873, 9.489, 22.035], [1.285, 8.326, 21.272], [0.449, 6.066, 16.723], [7.458, 2.609, 15.094], [6.087, 6.11, 16.993], [8.944, 3.811, 18.259], [8.134, 7.59, 21.596], [5.922, 9.356, 12.112], [9.282, 2.638, 22.554], [5.302, 2.321, 18.789], [1.608, 2.714, 22.607], [1.71, 6.139, 22.486], [1.263, 0.722, 21.066], [7.859, 9.42, 19.541], [8.652, 8.03, 18.271], [3.482, 9.833, 16.605], [4.818, 6.154, 18.716], [10.37, 9.818, 20.473], [4.013, 7.758, 20.523], [5.412, 0.867, 16.961], [6.104, 2.848, 16.88], [6.297, 0.025, 22.812], [4.399, 4.699, 14.714], [7.16, 4.444, 17.537], [6.06, 5.581, 15.012], [10.192, 8.029, 16.756], [3.601, 7.974, 18.51], [6.982, 0.319, 18.499], [4.522, 8.701, 14.264], [8.045, 4.281, 21.92], [5.066, 2.693, 14.894], [6.576, 0.906, 20.508], [7.341, 6.874, 19.829], [10.175, 2.336, 13.176], [6.807, 2.72, 22.403], [9.438, 6.014, 21.932], [3.963, 0.908, 20.559], [4.164, 5.996, 22.444], [1.123, 9.534, 17.052], [2.838, 1.104, 22.205], [7.844, 2.028, 17.866], [3.064, 7.951, 15.378], [9.101, 4.065, 14.105], [1.058, 2.682, 17.266], [7.258, 9.507, 16.986], [0.132, 2.593, 18.795], [10.098, 7.84, 13.456], [1.107, 1.014, 16.569], [3.079, 6.234, 14.844], [2.75, 2.53, 18.24], [10.037, 3.725, 16.504], [10.24, 5.948, 14.872]]}, "structure_after_r2SCAN": {"cell_angstrom": [10.5, 10.5, 28.0], "elements": "O O O Si O O O Si Si Si O O O O Si O O O O O O O O O O Si Si O O O Si Si O Si O O Si O O O Si Si Si O Si O O Si O O O O O O O O Si O Si O O Si Si O Si O Si Si O Si O O O Hf O O Hf O O Hf O O O Hf O O Hf Hf Hf O O Hf Hf O O O Hf Hf O O O O O O O Hf O Hf Hf Hf O O O O O O O Hf O O Hf O O Hf O Hf O O O Hf Hf O Hf O O O O O O O O Hf Hf O Ti Pr Ti O O Pr O O O O O", "tags": "10011101101011011000001010011010111000100000101001110010001011000011011122122111111212222111221121222212211112121222111122112111111121211222212111111111111", "positions_angstrom": [[8.497, 9.102, 12.284], [8.244, 7.063, 5.188], [1.873, 1.411, 7.007], [2.854, 3.995, 11.924], [1.977, 5.383, 12.273], [2.553, 6.353, 10.1], [1.326, 9.439, 7.276], [7.862, 5.93, 11.199], [9.651, 2.686, 9.585], [7.905, 9.722, 8.483], [6.558, 2.124, 12.411], [9.821, 8.393, 6.466], [9.191, 6.118, 12.105], [2.094, 2.665, 12.441], [4.308, 3.884, 6.396], [0.917, 0.243, 11.879], [5.738, 3.196, 10.08], [9.495, 9.501, 8.813], [7.973, 9.884, 5.272], [5.726, 4.216, 5.673], [7.394, 2.097, 5.54], [3.8, 10.243, 7.501], [6.232, 0.337, 14.289], [7.485, 3.846, 7.589], [7.626, 5.843, 9.559], [7.238, 3.66, 5.976], [0.405, 1.994, 6.756], [0.351, 2.371, 10.58], [7.408, 4.419, 11.742], [1.698, 5.361, 7.743], [4.453, 8.851, 12.55], [2.68, 9.256, 8.124], [3.18, 3.881, 10.352], [1.968, 9.67, 11.297], [8.203, 2.266, 10.27], [7.784, 0.582, 7.602], [1.443, 4.853, 6.212], [3.001, 4.612, 5.702], [4.23, 4.212, 12.7], [8.394, 4.509, 5.198], [8.338, 4.94, 8.447], [3.43, 1.327, 7.396], [1.965, 6.646, 8.682], [0.536, 7.417, 8.739], [7.207, 8.825, 11.396], [4.382, 4.26, 8.0], [9.509, 4.267, 9.351], [0.031, 8.687, 7.868], [7.431, 8.528, 7.444], [2.284, 9.638, 9.704], [4.865, 7.785, 16.549], [3.904, 7.376, 12.076], [0.649, 3.451, 6.119], [0.347, 5.81, 5.409], [7.19, 9.526, 9.897], [4.195, 2.248, 6.309], [9.213, 5.822, 5.724], [9.158, 5.789, 7.351], [6.965, 2.967, 11.097], [9.852, 1.128, 5.876], [3.323, 9.919, 12.117], [0.698, 1.879, 12.078], [8.248, 0.815, 6.048], [3.086, 7.684, 8.063], [8.273, 8.459, 6.029], [10.147, 2.132, 8.152], [2.47, 6.79, 11.621], [4.31, 3.344, 9.348], [3.798, 1.894, 8.868], [6.337, 1.904, 14.007], [1.432, 8.106, 11.759], [6.899, 7.208, 11.439], [9.343, 1.049, 20.345], [5.419, 9.885, 21.046], [5.18, 9.738, 18.818], [4.145, 2.743, 22.243], [5.618, 6.206, 20.733], [10.267, 9.84, 18.285], [9.785, 7.841, 19.896], [3.334, 4.695, 18.331], [2.276, 6.362, 19.053], [2.416, 9.722, 18.609], [2.209, 7.581, 16.9], [3.039, 7.768, 21.99], [9.889, 5.801, 18.17], [1.251, 4.419, 20.55], [5.512, 2.673, 20.703], [7.973, 1.006, 21.881], [0.581, 6.415, 20.533], [7.799, 7.009, 16.661], [1.582, 8.783, 14.715], [5.588, 9.688, 15.767], [2.799, 4.422, 21.853], [3.6, 9.723, 22.438], [9.123, 3.876, 20.083], [4.638, 4.389, 16.695], [0.18, 2.617, 20.81], [3.822, 0.775, 18.165], [6.218, 8.154, 21.535], [7.067, 5.993, 22.23], [4.005, 4.326, 20.208], [6.533, 4.391, 20.326], [1.913, 4.596, 16.852], [8.933, 9.527, 21.844], [1.344, 8.363, 21.08], [0.53, 6.114, 16.563], [7.476, 2.645, 14.934], [6.14, 6.14, 16.814], [9.004, 3.846, 18.071], [8.194, 7.627, 21.405], [5.805, 9.395, 11.956], [9.341, 2.676, 22.363], [5.341, 2.381, 18.613], [1.668, 2.752, 22.415], [1.769, 6.177, 22.294], [1.323, 0.76, 20.875], [7.943, 9.446, 19.384], [8.701, 8.057, 18.08], [3.541, 9.884, 16.443], [4.872, 6.184, 18.531], [10.43, 9.856, 20.282], [4.072, 7.796, 20.332], [5.492, 0.896, 16.815], [6.159, 2.876, 16.73], [6.356, 0.063, 22.621], [4.417, 4.707, 14.592], [7.23, 4.481, 17.332], [6.079, 5.604, 14.827], [10.242, 8.074, 16.557], [3.661, 8.02, 18.337], [7.081, 0.34, 18.331], [4.562, 8.719, 14.16], [8.105, 4.319, 21.728], [5.076, 2.694, 14.766], [6.636, 0.944, 20.316], [7.404, 6.903, 19.627], [10.095, 2.325, 13.124], [6.866, 2.758, 22.211], [9.497, 6.052, 21.741], [4.022, 0.946, 20.367], [4.224, 6.034, 22.252], [1.179, 9.595, 16.874], [2.898, 1.142, 22.014], [7.9, 2.072, 17.705], [3.096, 7.962, 15.227], [9.086, 4.134, 13.989], [1.11, 2.716, 17.06], [7.328, 9.518, 16.824], [0.205, 2.64, 18.601], [10.051, 7.936, 13.466], [1.162, 1.053, 16.354], [3.092, 6.242, 14.729], [2.8, 2.556, 18.043], [10.081, 3.75, 16.315], [10.29, 5.986, 14.741]]}, "notes_on_the_results": {"known_limit": "Where our DFT code holds a lanthanide's 4f shell in the core, it uses pslibrary's PAW files with an added f projector. That projector was set by agreement with VASP, so a repeat in VASP isn't wholly independent. "}, "run_times": ["melt and quench of 2 cells with the learned potential PET-MAD, 64 runs (155 atoms): 2,982 to 7,378 s each on 4 vCPUs (AMD EPYC, Intel Xeon).", "r²SCAN relaxation in our DFT code, 128 runs (155 atoms): 131 to 1,157 s each on 16 vCPUs (AMD EPYC, Intel Xeon).", "HSE06 single point in our DFT code, 4 runs (155 atoms): 582 to 663 s each on 16 vCPUs (AMD EPYC)."]}